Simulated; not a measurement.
{"property": "adsorption energy", "adsorbate": "LaCp3", "adsorbate_name": "tris(cyclopentadienyl)lanthanum", "adsorbate_formula": "C15H15La", "surface": "α-cristobalite SiO₂(101) with 4.9 single silanols per nm²", "series": ["Adsorption of the compounds MCp3 on α-cristobalite SiO₂(101) with 4.9 single silanols per nm², changing the central atom M", "Adsorption of LaCp3 on the metals, nitrides and oxides that meet in selective deposition, changing the surface"], "definition": "The energy of the slab with one adsorbate, less those of the relaxed clean slab and the free adsorbate, so that a negative one means binding. It has no zero-point, thermal or spin–orbit term.", "method": "Plane-wave PAW DFT, with a dipole correction and Gaussian smearing of 0.01 eV, extrapolated to none. r²SCAN+rVV10 relaxed the slabs at a cutoff of 570 eV with the Γ point. rev-vdW-DF2, RPBE-D3, HSE06-D3 and ωB97M-V are self-consistent single points on those structures, at 510 eV (570 for ωB97M-V). D3 is the dftd3 library's, with zero damping for RPBE and Becke–Johnson damping for HSE06. The free adsorbate is in a box, at Γ, relaxed from a conformer that the learned potential OrbMol chose. The DFT code's cutoffs are the middle of a smooth edge, and its single points have its search for lower electronic states. The slab's runs have no spin, and that with the adsorbate was tested for a magnetic state.", "slab": "The slab was cut from the bulk crystal, with two sheets of tetrahedra. Its lowest layers are held at the bulk's places, and their cut bonds are capped with H. Its top was annealed with the learned potential PET-MAD-S 1.6, and r²SCAN+rVV10 then chose among several forms. Its cell has 64 O, 32 Si and 16 H, and one adsorbate on one side, which is 0.61 per nm².", "search": "The learned potential PET-MAD with D3 and another learned potential proposed poses from 240 starts and 48 further moves. DFT took a few steps in 14 trials, and went on to relax 3. The search was for the whole molecule, and didn't look for its reactions, whose products may lie much lower. A further search with PET-MAD, from 80 more starts, let the molecule's ligands slip on its metal, and DFT's trials include its best whole poses. Starts were put in contact, so a barrier may lie between the gas and a structure here.", "known_errors": "Against 14 measured energies of small molecules on hydroxylated silica, r²SCAN+rVV10 failed our check. It missed them by 0.51 eV on average (95% of their mean), mostly binding too strongly, and changes between like cases by 0.30 eV (326%). The other methods' errors in the energies were 83% in rev-vdW-DF2, 78% in RPBE-D3, 101% in HSE06-D3 and 93% in ωB97M-V. All but one of those cases set a powder against the best site of a small patch of glass, which has deep hollows and strained Si. They leave out additions across a Si–O bond, by a rule made after the first results. On quartz, the one crystal, r²SCAN+rVV10's error was 5%. None of those adsorbates had La. In 76 adsorptions of molecules on silicon and, less often, its oxide and nitride, mostly weak ones, the mean differences from our values corrected to CCSD(T) were 8% (0.05 eV) for r²SCAN+rVV10, 10% for rev-vdW-DF2, 12% for ωB97M-V, 15% for RPBE-D3 and 17% for HSE06-D3. In 70 random cases, two searches that were at least as thorough as this one differed by over 0.05 eV in five (by up to 1.2 eV, or about 50%), and in a sixth only one of them found a minimum with the molecule whole. So a lower structure is missed in a few per cent or more. In 25 cases, 1.3 to 2 times the area moved the energy by 0.02 eV on average (1%), and 0.19 at most. In 27 cases on nine crystalline faces, a slab half as thick again moved it by 0.01 eV on average (1%) and 0.08 at most, but on rutile TiO₂(110) the thickness moved it by up to 0.3 eV (12%).", "adsorption_energy_eV": {"r²SCAN+rVV10": -1.59, "rev-vdW-DF2": -1.41, "RPBE-D3": -1.31, "HSE06-D3": -1.66, "ωB97M-V": -1.66}, "agreement": "The 5 functionals agree on the sign. They span 0.35 eV, or 22% of r²SCAN+rVV10's value.", "log10_of_the_desorption_rate_per_s": {"about": "Only an estimate, which takes the binding energy for the barrier. Its prefactor of 1e16 per second is assumed, and could be off by two or three powers of ten. Each 0.1 eV of error in the energy is about another, and r²SCAN+rVV10 mostly binds too strongly, so the true rate is probably higher, and may lie outside the range. A reaction may come first.", "150 °C": {"r²SCAN+rVV10": -3, "range_over_the_functionals": [-4, 0]}, "300 °C": {"r²SCAN+rVV10": 2, "range_over_the_functionals": [1, 4]}}, "in_r²SCAN+rVV10": {"geometry": {"about": "A bond here is a distance within 0.4 Å of the sum of two covalent radii, or 0.3 Å with H.", "binding": "Its La is bonded to 1 O of the surface.", "bonds_to_the_surface": {"adsorbate La (which had bonds to 15 C) to surface O (which had bonds to 1 H and 1 Si)": {"ang": [2.64], "bond_index_ICOBI": [0.26]}}, "height_of_its_lowest_C_over_the_outermost_O_ang": 0.98, "its_most_changed_bonds_free_and_adsorbed_ang": {"La–C": [[2.826, 2.896], [2.827, 2.878], [2.819, 2.868], [2.826, 2.871]], "C–C": [[1.41, 1.424], [1.416, 1.422], [1.416, 1.41], [1.416, 1.411]]}, "largest_move_in_the_slab_but_for_H_ang": {"O": 0.43}, "shortest_distance_to_its_periodic_images_ang": 5.97}, "parts_of_the_energy_eV": {"straining_the_slab": 0.21, "straining_the_adsorbate": 0.08, "between_its_periodic_images_without_the_slab": 0.0, "joining_the_two_in_those_shapes": -1.88}, "rVV10's_term_within_the_whole_eV": -0.59, "bader_charges_e": {"net_on_the_adsorbate's_atoms": 0.05, "at_its_closest_bonds_before_and_after": {"adsorbate La (which had bonds to 15 C)": [1.85, 1.89], "surface O (which had bonds to 1 H and 1 Si)": [-1.45, -1.47]}}, "dipole_of_the_free_adsorbate_debye": 0.02, "shift_of_the_vacuum_level_on_adsorption_eV": 0.04, "structure": {"about": "In Å, from the slab's nearest atom, with z along the outward normal.", "cell_ang": [[12.857, 0.0, 0.0], [-2.052, 12.692, 0.0], [0.0, 0.0, 29.0]], "adsorbate": ["La -4.08 -1.79 2.08", "C -1.25 -2.35 1.86", "C -1.35 -1.41 2.92", "C -1.75 -0.17 2.37", "C -1.92 -0.34 0.97", "C -1.61 -1.70 0.67", "H -0.96 -3.38 1.96", "H -1.13 -1.60 3.96", "H -1.91 0.75 2.91", "H -2.27 0.41 0.28", "H -1.65 -2.16 -0.31", "C -5.31 0.56 3.18", "C -4.94 0.97 1.88", "C -5.72 0.25 0.96", "C -6.60 -0.60 1.69", "C -6.34 -0.40 3.06", "H -4.90 0.94 4.10", "H -4.19 1.71 1.63", "H -5.67 0.35 -0.12", "H -7.29 -1.33 1.27", "H -6.85 -0.89 3.88", "C -5.22 -4.42 2.26", "C -3.84 -4.58 2.54", "C -3.57 -3.97 3.78", "C -4.78 -3.41 4.26", "C -5.80 -3.69 3.33", "H -5.76 -4.83 1.42", "H -3.12 -5.10 1.92", "H -2.61 -3.93 4.27", "H -4.91 -2.88 5.20", "H -6.84 -3.42 3.41"], "nearest_atoms_of_the_slab": ["H 0.00 0.00 0.00", "H -5.14 -3.56 -0.25", "H -8.01 0.57 0.37", "H -8.92 -2.02 -0.50", "O -6.18 -1.15 -2.10", "H -3.88 -5.98 -0.33", "O -4.76 -5.95 -0.73", "O -4.83 -2.64 -0.30", "O -1.07 -0.82 -2.56", "O -3.58 -0.91 -1.74", "O -2.38 1.40 -2.29", "O -8.72 0.53 -0.29", "O -8.59 -2.91 -0.66", "O -1.51 -5.80 -0.32", "O -2.45 -4.25 -2.14", "O -7.26 2.27 -1.68", "Si -4.81 -1.94 -1.79", "O 0.52 0.38 -0.73", "O 0.13 -4.13 -1.68", "Si -2.53 -0.15 -2.71", "H -2.03 3.44 -0.38", "O -2.95 3.43 -0.68", "O -4.76 2.45 -2.39", "H -1.12 -6.66 -0.12", "Si 0.44 -0.39 -2.15", "Si -1.14 -5.12 -1.75", "Si -8.52 1.25 -1.72", "O 1.28 -1.78 -2.18"]}}, "orbital_levels_from_the_vacuum_eV": {"about": "A thin slab's edges differ from a thick crystal's, and may be those of either face. An empty level within 1.2 eV of the vacuum is left out.", "r²SCAN+rVV10": {"clean_slab_over_the_whole_zone": {"highest_filled": -8.31, "lowest_empty": -1.59}, "free_adsorbate": {"highest_filled": -5.19, "lowest_empty": -2.0}, "with_the_adsorbate_on_the_mesh": {"highest_filled": -5.24, "lowest_empty": -1.57, "shares_of_those_on_the_adsorbate": [0.99, 0.3]}}, "HSE06": {"clean_slab_over_the_whole_zone": {"highest_filled": -9.17, "lowest_empty": -1.4}, "free_adsorbate": {"highest_filled": -5.57, "lowest_empty": -1.8}, "with_the_adsorbate_on_the_mesh": {"highest_filled": -5.6, "lowest_empty": -1.31, "shares_of_those_on_the_adsorbate": [0.99, 0.16]}}}, "runs_below": "They are those on the slab with its adsorbate, and any that ran out of memory. The references' had like inputs, and are left out with their warnings. The first steps were stopped after six on purpose, which the DFT code can call a failure.", "run_times": ["relaxations with a learned potential, and not DFT (143 atoms): 72 s on one shared H100.", "search for poses with the learned potential PET-MAD-S 1.6.0 and D3, 2 runs (143 atoms): 1,767 to 3,349 s each on 16 vCPUs (AMD EPYC, Intel Xeon).", "r²SCAN+rVV10 first steps from several poses in the DFT code, 4 runs (143 atoms): 256 to 584 s each on 8 vCPUs (AMD EPYC).", "r²SCAN+rVV10 relaxation, 4 runs (143 atoms): 208 to 351 s each on 8 vCPUs (AMD EPYC).", "run in the DFT code that needed more memory, 2 runs: 127 to 133 s each on 8 vCPUs (AMD EPYC).", "r²SCAN+rVV10 single point, 2 runs (143 atoms): 61 to 206 s each on 16 vCPUs (AMD EPYC).", "rev-vdW-DF2 and RPBE single points (143 atoms): 67 s on 8 vCPUs (AMD EPYC).", "HSE06 single point (143 atoms): 18 s on one H200.", "ωB97M-V single point (143 atoms): 23 s on one H200."]}